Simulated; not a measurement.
{"formula": "Ag2ZnIn", "space_group": "P4mm", "property": "electric field gradients and quadrupole couplings", "method": {"name": "r²SCAN", "program": "dft", "known_error": "In our tests on 74 crystals, 83 quadrupole couplings of various elements lay typically 10% from the measured ones, and within 25% four times in five, though small ones can be far off."}, "notes": ["The gradients are for atoms at rest. Vzz is the tensor's principal value of largest size. A coupling is the size of eQVzz/h, for the isotope's tabulated quadrupole moment Q (Stone, IAEA, INDC(NDS)-0833, 2021). A site's number counts its element's sites in the structure's order.", "Spin–orbit coupling is left out, which can move the gradients at and beside In. In our tests it moved some heavy elements' by next to nothing, and Bi's in Bi₂Se₃ by over half."], "caution": "Some of these results are doubtful; see the notes after them.", "structure": {"cell": {"a": 3.506, "c": 5.904}, "sites": [["Ag", "1a", 0, 0, 0], ["Ag", "1b", 0.5, 0.5, 0.2555], ["Zn", "1a", 0, 0, 0.4623], ["In", "1b", 0.5, 0.5, 0.7438]], "relaxed_in": "r²SCAN", "starting_structure": "a calculated one from the Alexandria database"}, "values": {"sites": {"Ag1": {"Vzz_1e21_V_per_m2": -2.6, "asymmetry": 0.0}, "Ag2": {"Vzz_1e21_V_per_m2": -1.43, "asymmetry": 0.0}, "Zn": {"Vzz_1e21_V_per_m2": -2.3, "asymmetry": 0.0, "isotope": "67Zn", "quadrupole_coupling_size_MHz": 6.79, "highest_NQR_line_MHz": 2.04}, "In": {"Vzz_1e21_V_per_m2": -8.82, "asymmetry": 0.0, "Vzz_axis": "along c (towards a neighbouring Ag)", "isotope": "115In", "quadrupole_coupling_size_MHz": 165, "highest_NQR_line_MHz": 27.5}}}, "ground_state": {"method": "r²SCAN", "program": "dft", "energy_above_hull_meV_per_atom": 59, "magnetic_order": "none"}, "notes_on_the_results": {"notes": ["By Löwdin's projections, In's p orbital along the axis of Vzz holds 1.05 electrons, and the two across it 0.80 each on average. These counts move charge from anions to cations, so they compare only between sites with like neighbours, and to about 0.03 electron. In our tests such counts followed large changes of a gradient, but not always those of about 10%.", "At Ag1, Ag2 and Zn, a coarser mesh of k-points may change the gradient by up to a quarter, or by 0.04 × 10²¹ V/m² where it is small."]}, "run_times": {"this_property": ["r²SCAN single point with electric field gradients (4 atoms, 13,312 k-points): 32 s on 16 vCPUs (Intel Xeon).", "r²SCAN single point with electric field gradients (4 atoms, 5,488 k-points): 57 s on 4 vCPUs (Intel Xeon).", "r²SCAN single point (4 atoms, 2,904 k-points): 45 s on 4 vCPUs (Intel Xeon).", "Together these used 15 vCPU-minutes."]}}